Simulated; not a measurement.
{"formula": "Ni", "space_group": "Fm-3m", "property": "the elastic constants, and the bulk, shear and Young's moduli, in HSE06", "method": {"name": "small strains in HSE06, starting from the crystal as relaxed in HSE06", "program": "dft", "run_in": "HSE06", "in_general": "The crystal is relaxed in HSE06, with D3 dispersion if its ground state is in HSE06+D3 or has layers, chains or molecules, and strained slightly along each independent direction, in its magnetic order. Each cell's atoms are relaxed on a coarse k-mesh, and r²SCAN's change of stress on a fine one corrects for that, except in magnetic, correlated or nearly gapless insulators. The moduli are Hill's means at 0 K. The DFT code relaxes the crystal and each strained cell's atoms, and gives the stresses. Our own scripts combine them and fit the constants."}, "caution": "Some of these results are doubtful; see the notes after them.", "values": {"bulk_modulus_in_HSE06_in_GPa": null, "shear_modulus_in_HSE06_in_GPa": null, "Young's_modulus_in_HSE06_in_GPa": null}, "structure": {"cell": {"a": 3.51}, "sites": [["Ni", "4a", 0, 0, 0]], "relaxed_in": "HSE06", "starting_structure": "a measured one from the Crystallography Open Database"}, "notes_on_the_results": {"notes": ["There are no reliable elastic constants in HSE06. A strained cell lies 20.0 meV per atom lower than it would if its stress were linear in the strain, so the stresses give no reliable elastic constants. That can happen where a strain lets an open shell's orbitals or spins settle into another state, or where the crystal is near an instability.", "A linear fit to the stresses all the same gives, in GPa, C₁₁ = 137, C₁₂ = 152, C₄₄ = 91.8 (atoms relaxed under strains of about 2%). By those the crystal would be mechanically unstable. These numbers may be far off, and don't count as results."]}, "run_times": {"this_calculation": ["r²SCAN relaxation in a fixed cell for the elastic constants, 2 runs (1 atom, 33×33×33 k-mesh, spin-polarised, 1 step): 15 to 23 s each on 4 vCPUs (Intel Xeon).", "r²SCAN relaxation in a fixed cell for the elastic constants, 3 runs (1 atom, 33×33×33 k-mesh, spin-polarised, 1 step): 19 to 64 s each on 16 vCPUs, summing to 1.8 min.", "HSE06 relaxation in a fixed cell for the elastic constants, 3 runs (1 atom, 16×16×16 k-mesh, spin-polarised, 1 step): 42 s to 7.0 min each on 16 vCPUs (AMD EPYC), summing to 14 min.", "r²SCAN single point for the elastic constants, 8 runs (1 atom, spin-polarised): from 4 s (16×16×16 k-mesh) to 81 s (33×33×33 k-mesh) on 4 vCPUs, summing to 4.3 min.", "HSE06 single point for the elastic constants, 2 runs (1 atom, 18×18×18 k-mesh, spin-polarised): 9.5 to 12 min each on 16 vCPUs.", "Together these used 10 vCPU-hours."]}}